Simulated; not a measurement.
{"formula": "Ba2Zn2Bi2O", "space_group": "P6_3/mmc", "property": "surface energy and work function", "of": {"face": "(1 0 -1 0)", "termination": "Ba (out of 4 Ba), with Zn2O (out of Zn2Bi2O) at 1.35 Å, 2 Bi (out of Zn2Bi2O) at 2.69 Å, 3 Ba (out of 4 Ba) at 4.04 Å and Zn2Bi2O at 5.39 Å beneath it as cut"}, "method": {"name": "r²SCAN+rVV10 on a slab", "program": "dft", "known_error": "In our r²SCAN tests, work functions were 0.2 eV too low on average and up to 0.7 (37 faces of 16 crystals), and five elements' mean surface energies within 21% of measurement; compounds' are untested."}, "notes": ["The surface stress is rough: in our test on one face of a metal, it went from 0.8 to 1.9 N/m with the mesh and the thickness.", "The cut isn't flat, but goes round some atoms.", "The cut breaks 12.7 Ba–Bi (3.53 to 3.88 Å), 4.2 Ba–Zn (3.35 Å), 4.2 Zn–Bi (2.81 Å) and 2.1 Ba–O (2.69 Å) bonds per nm², besides 8.5 Ba–Zn (4.09 Å) contacts, for the two new faces together.", "The slab is bare and stoichiometric. A learned potential (PET-OMat) chose its cut and starting positions, from which r²SCAN+rVV10 relaxed it, with its middle held. A reconstruction may have been missed, and no other thickness was tried.", "The values leave out spin–orbit coupling.", "The remaining notes are on the crystal's structure and ground state.", "Without spin–orbit coupling, the gap in r²SCAN+rVV10 of a compound of Pb, Bi or Po can be far wider than the real one, as it is in PbTe and Bi₂Te₃."], "values": {"surface_energy_J_per_m2": 1.0, "work_function_eV": 2.2, "tensile_surface_stress_averaged_over_directions_N_per_m": 0.2, "outer_atoms_move_out_from_slab_middle_A": {"Ba": -0.04}}, "structure": {"cell": {"a": 4.666, "c": 20.284}, "sites": [["Ba", "2a", 0, 0, 0], ["Ba", "2b", 0, 0, 0.25], ["Zn", "4f", "1/3", "2/3", 0.1515], ["Bi", "4f", "1/3", "2/3", 0.6126], ["O", "2c", "1/3", "2/3", 0.25]], "relaxed_in": "r²SCAN+rVV10", "starting_structure": "a guess, made by putting other elements into another crystal's structure, and relaxing or resizing it with learned potentials", "slab": {"atoms": 42, "thickness_A": 12.1, "surface_cell": {"a": 4.67, "b": 20.28, "gamma": 90.0}}}, "ground_state": {"method": "r²SCAN+rVV10", "program": "dft", "energy_above_hull_meV_per_atom": 0, "magnetic_order": "none"}, "notes_on_the_results": {"notes": ["Another cut of this face gives 0.98 J/m²."]}, "run_times": {"this_property": ["The learned potential PET-OMat, first guess at the structure, which DFT may not use (14 atoms): 7 s on 4 vCPUs (AMD EPYC).", "The learned potential PET-OMat, screening and relaxations of candidate slabs, 3 runs (at most 112 atoms): from 44 s (1 face) to 3.6 min (15 faces) on 16 vCPUs, summing to 7.0 min.", "r²SCAN+rVV10 relaxation in a fixed cell, 5 runs (cell with vacuum): from 30 s (14 atoms, 64 k-points, 6 steps) to 6.8 min (84 atoms, 8 k-points, 8 steps) on 16 vCPUs (Intel Xeon), summing to 19 min.", "r²SCAN+rVV10 single point, 8 runs: from 14 s (14 atoms, 576 k-points) to 7.8 min (84 atoms, 18 k-points, cell with vacuum) on 16 vCPUs (Intel Xeon), summing to 20 min.", "r²SCAN+rVV10 single point with band energies, 2 runs (cell with vacuum): 3.8 min (42 atoms, 36 k-points, bands at 13 k-points) and 8.0 min (84 atoms, 18 k-points, bands at 10 k-points) on 16 vCPUs (Intel Xeon).", "Together these used 15 vCPU-hours.", "These runs were for 5 cuts of its faces together."]}}